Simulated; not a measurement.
{"formula": "SmCu3Mn4O12", "space_group": "Im-3", "property": "magnetic ordering temperature, exchange couplings and magnons", "method": {"name": "r²SCAN linear response, with a classical Monte Carlo", "program": "Our DFT code and UppASD 6.0.2"}, "notes": ["The spins are turned slightly, with all the electrons free to relax, and the energy is mapped on E = −Σ J e·e over pairs of unit vectors, so a positive J favours parallel spins.", "The response leaves out the U with which the crystal was relaxed.", "The Curie–Weiss temperature is much rougher than an ordering temperature, and can have the wrong sign where couplings compete.", "A coupling's neighbours are the number of such pairs that an atom of its first site has, on average.", "The remaining notes are on the crystal's structure and ground state.", "Sm is calculated as trivalent, with its 4f electrons held in the core, so their moment and levels are left out. Its PAW file is pslibrary's, regenerated with an added f projector that was set by agreement with VASP.", "r²SCAN+U can choose the wrong magnetic order, or give one to a crystal that really has none."], "caution": "Some of these results are doubtful; see the notes after them.", "structure": {"cell": {"a": 7.281}, "sites": [["Sm", "2a", 0, 0, 0], ["Cu", "6b", 0, 0.5, 0.5], ["Mn", "8c", 0.25, 0.25, 0.25], ["O", "24g", 0, 0.1796, 0.2989]], "relaxed_in": "r²SCAN+U (U = 3 eV on Cu and 1.7 eV on Mn)", "starting_structure": "a calculated one from the Materials Project"}, "values": {"curie_temperature_without_4f_moments_K": 300, "mean_field_temperature_without_4f_moments_K": 341, "curie_weiss_temperature_without_4f_moments_K": 341, "model_keeps_the_order": true, "magnon_bandwidth_meV": 88, "spin_wave_stiffness_meV_Å2": 335, "exchange_stiffness_pJ_per_m": 7.0, "mean_spins_with_what_they_induce_μB": {"Mn": 2.5}, "chief_couplings": [{"pair": "Mn–Mn", "distance_Å": 3.64, "neighbours": 6, "J_meV": 3.38}, {"pair": "Mn–Mn", "distance_Å": 5.15, "neighbours": 12, "J_meV": 4.02}, {"pair": "Mn–Mn", "distance_Å": 6.31, "neighbours": 6, "J_meV": 1.49}, {"pair": "Mn–Mn", "distance_Å": 6.31, "neighbours": 2, "J_meV": -0.12}, {"pair": "Mn–Mn", "distance_Å": 7.28, "neighbours": 6, "J_meV": 2.73}, {"pair": "Mn–Mn", "distance_Å": 8.14, "neighbours": 12, "J_meV": -0.4}, {"pair": "Mn–Mn", "distance_Å": 8.14, "neighbours": 12, "J_meV": -0.17}]}, "ground_state": {"method": "r²SCAN+U", "program": "our DFT code", "energy_above_hull_meV_per_atom": 0, "magnetic_order_without_4f_moments": "ferrimagnetic"}, "notes_on_the_results": {"notes": ["An oxide or a halide without a gap is often a false metal, whose couplings can be far from the real crystal's.", "In this calculation it is a metal. The moment on Cu (0.58 μB) counts as induced, and not as a spin. Induced moments are by Hirshfeld's partitioning. The 4f spins of Sm are left out, since those electrons are held in the core. So these results are for the other spins alone. In the real crystal the 4f spins couple to those, which can change the order, its temperature and its magnons, most where the other spins' own couplings are weak.", "All of one atom's couplings add up to: Mn +88.1 meV. The model fades them out between 12 and 24 Å, and each sum is of the faded ones, though the chief couplings are given whole.", "In the model this order is stable against every small turn, so no spiral, canting or other order lies lower.", "The magnons are from linear spin-wave theory without anisotropy. The higher magnons would be broadened by the electrons' spin flips.", "The response is on a k-mesh of 512 points, with a smearing of 0.1 eV.", "A metal's distant couplings converge slowly. In our test on 142 metals of up to 16 atoms, by the force theorem, a k-mesh 1.5 times as fine, with the couplings faded out by 36 Å, changed the mean-field temperature by a median 1%. It changed those stiffnesses and magnon speeds that we would give as values by a median 3%, and one in ten by over 14%, and it reversed the order's stability against small turns in 9 of the metals.", "The remaining notes are on the crystal's structure and ground state.", "The ground state's Fermi level lies about 0.6 eV above a gap of about 0.3 eV, with 1 electron between them for every 20 atoms.", "The crystal comes out as a metal with its U, which suits insulators: a U favours moments, and an order of charges or orbitals that would open a gap can be missed."]}, "run_times": {"this_property": ["Our DFT code, r²SCAN single point (20 atoms, 5×5×5 k-mesh, spin-polarised, light settings): 20 s on 4 vCPUs (AMD EPYC).", "Our DFT code, r²SCAN single point with exchange couplings (20 atoms, 8×8×8 k-mesh, spin-polarised): 17 min on 8 vCPUs (Intel Xeon).", "UppASD, classical Heisenberg Monte Carlo temperature scan with the model's ground state and spin waves (4 spins and 2,424 couplings per cell, supercells of some thousands of spins): 5.4 min on 2 vCPUs (AMD EPYC).", "Together these used 2.5 vCPU-hours."]}}